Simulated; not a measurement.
{"series": "Core levels after adsorption of butyl compounds, BuX, on bare Mo(110)", "what_changes": "the head group X", "about": "These values are gathered from the members' own records, and the series may have further members that aren't given here. A pair of members is compared in the methods that have both. The methods disagree on it if two put it in opposite orders, each by more than any stated margin, and it's otherwise too close to tell if one is within that margin. Signs are counted likewise. A percentage is null where the mean size is within the margin. Agreement between methods doesn't show that they're right.", "quantities": [{"quantity": "shift of the named atom's line from the free molecule's, in eV", "methods_and_checks": ["Plane-wave PAW DFT in VASP 6.6.1, as the difference of total energies with and without a core hole, corrected on a surface for the hole's periodic images. Each functional takes the same structure, which r²SCAN+rVV10 in our DFT code relaxed, mostly from a learned potential's proposal. Each element's binding energies are tied to one measured line, so the functionals' agreement on their size shows little, and it's their changes between members that test them. The runs have a frozen core, and on our test molecules r²SCAN's 2p shifts of Al, Si, P and S were on average 6 to 7% larger than all-electron PySCF's, by up to 0.6 eV, and some metals' were off by as large a share or more. A small shift whose initial- and final-state parts nearly cancel can be off by a larger one. A member with unlike atoms of an element gives the sort that its note names. Unless the quantity names an element, that atom can be of another element from one member to the next, as the one that binds comes first. Outside metals each face has its own zero, its vacuum level, so a change of binding energy between faces includes that of their potentials, and spectra wouldn't show it as it stands. Members can differ in their site and coverage, and their own records have the known errors."], "members": [{"member": "BuNH2", "note": "1s of N in BuNH2, bonded to 2 H and C, and to Mo of the surface; counted from free BuNH2's N bonded to 2 H and C; its sort is unchecked against measurements", "r²SCAN": -0.13, "RPBE": -0.3, "PBEsol": -0.09}, {"member": "BuOH", "note": "1s of O in BuOH, bonded to H and C, and to Mo of the surface; counted from free BuOH's O bonded to H and C; its sort is unchecked against measurements", "r²SCAN": -0.5, "RPBE": -0.71, "PBEsol": -0.49}, {"member": "BuSH", "note": "2p3/2 of S in BuSH, bonded to H and C, and to 2 Mo of the surface; counted from free BuSH's S bonded to H and C; its sort is unchecked against measurements", "r²SCAN": -0.41, "RPBE": -0.59, "PBEsol": -0.36}, {"member": "BuPO3H2", "note": "2p3/2 of P in BuPO3H2, bonded to 3 O and C; counted from free BuPO3H2's P bonded to 3 O and C; its sort is unchecked against measurements", "r²SCAN": -0.18, "RPBE": -0.33, "PBEsol": -0.2}], "agreement": {"margin": 0.1, "all methods": {"on_each_member's_sign": {"agree": 3, "disagree": 0, "too_close_to_tell": 1}, "on_each_pair's_order": {"agree": 4, "disagree": 0, "too_close_to_tell": 2}}, "RPBE against r²SCAN": {"on_each_member's_sign": {"agree": 4, "disagree": 0}, "on_each_pair's_order": {"agree": 4, "disagree": 0, "too_close_to_tell": 2}, "mean_difference": -0.177, "mean_absolute_difference_as_percent_of_the_mean_size": 58.2, "mean_absolute_difference_in_changes_between_members_as_percent_of_their_mean_size": 14.2}, "PBEsol against r²SCAN": {"on_each_member's_sign": {"agree": 3, "disagree": 0, "too_close_to_tell": 1}, "on_each_pair's_order": {"agree": 4, "disagree": 0, "too_close_to_tell": 2}, "mean_difference": 0.02, "mean_absolute_difference_as_percent_of_the_mean_size": 9.8, "mean_absolute_difference_in_changes_between_members_as_percent_of_their_mean_size": 17.9}}}, {"quantity": "C 1s binding energy from the Fermi level, in eV", "methods_and_checks": ["Plane-wave PAW DFT in VASP 6.6.1, as the difference of total energies with and without a core hole, corrected on a surface for the hole's periodic images. Each functional takes the same structure, which r²SCAN+rVV10 in our DFT code relaxed, mostly from a learned potential's proposal. Each element's binding energies are tied to one measured line, so the functionals' agreement on their size shows little, and it's their changes between members that test them. The runs have a frozen core, and on our test molecules r²SCAN's 2p shifts of Al, Si, P and S were on average 6 to 7% larger than all-electron PySCF's, by up to 0.6 eV, and some metals' were off by as large a share or more. A small shift whose initial- and final-state parts nearly cancel can be off by a larger one. A member with unlike atoms of an element gives the sort that its note names. Unless the quantity names an element, that atom can be of another element from one member to the next, as the one that binds comes first. Outside metals each face has its own zero, its vacuum level, so a change of binding energy between faces includes that of their potentials, and spectra wouldn't show it as it stands. Members can differ in their site and coverage, and their own records have the known errors."], "members": [{"member": "BuNH2", "note": "1s of C in BuNH2, bonded to 2 H, N and C; its sort is unchecked against measurements", "r²SCAN": 286.1, "RPBE": 286.04, "PBEsol": 285.99}, {"member": "BuOH", "note": "1s of C in BuOH, bonded to 2 H, O and C; its sort is unchecked against measurements", "r²SCAN": 286.82, "RPBE": 286.71, "PBEsol": 286.66}, {"member": "BuSH", "note": "1s of C in BuSH, bonded to 2 H, C and S; its sort is unchecked against measurements", "r²SCAN": 285.11, "RPBE": 285.08, "PBEsol": 285.09}, {"member": "BuPO3H2", "note": "1s of C in BuPO3H2, bonded to 2 H, C and P; its own record has a doubt; its sort is unchecked against measurements", "r²SCAN": 286.1, "RPBE": 286.12, "PBEsol": 286.06}], "agreement": {"margin": 0.1, "all methods": {"on_each_member's_sign": {"agree": 4, "disagree": 0}, "on_each_pair's_order": {"agree": 5, "disagree": 0, "too_close_to_tell": 1}}, "RPBE against r²SCAN": {"on_each_member's_sign": {"agree": 4, "disagree": 0}, "on_each_pair's_order": {"agree": 5, "disagree": 0, "too_close_to_tell": 1}, "mean_difference": -0.045, "mean_absolute_difference_as_percent_of_the_mean_size": 0.0, "mean_absolute_difference_in_changes_between_members_as_percent_of_their_mean_size": 8.2}, "PBEsol against r²SCAN": {"on_each_member's_sign": {"agree": 4, "disagree": 0}, "on_each_pair's_order": {"agree": 5, "disagree": 0, "too_close_to_tell": 1}, "mean_difference": -0.0825, "mean_absolute_difference_as_percent_of_the_mean_size": 0.0, "mean_absolute_difference_in_changes_between_members_as_percent_of_their_mean_size": 9.6}}}, {"quantity": "shift from the substrate's own line, of a surface atom that the species has changed, in eV", "methods_and_checks": ["Plane-wave PAW DFT in VASP 6.6.1, as the difference of total energies with and without a core hole, corrected on a surface for the hole's periodic images. Each functional takes the same structure, which r²SCAN+rVV10 in our DFT code relaxed, mostly from a learned potential's proposal. Each element's binding energies are tied to one measured line, so the functionals' agreement on their size shows little, and it's their changes between members that test them. The runs have a frozen core, and on our test molecules r²SCAN's 2p shifts of Al, Si, P and S were on average 6 to 7% larger than all-electron PySCF's, by up to 0.6 eV, and some metals' were off by as large a share or more. A small shift whose initial- and final-state parts nearly cancel can be off by a larger one. A member with unlike atoms of an element gives the sort that its note names. Unless the quantity names an element, that atom can be of another element from one member to the next, as the one that binds comes first. Outside metals each face has its own zero, its vacuum level, so a change of binding energy between faces includes that of their potentials, and spectra wouldn't show it as it stands. Members can differ in their site and coverage, and their own records have the known errors."], "members": [{"member": "BuNH2", "note": "3d5/2 of surface Mo bonded to 10 Mo, and to N of the species; its sort is unchecked against measurements", "r²SCAN": -0.05, "RPBE": -0.09, "PBEsol": -0.08}, {"member": "BuOH", "note": "3d5/2 of surface Mo bonded to 10 Mo, and to O of the species; its sort is unchecked against measurements", "r²SCAN": 0.02, "RPBE": -0.02, "PBEsol": 0.0}, {"member": "BuSH", "note": "3d5/2 of surface Mo bonded to 10 Mo, and to S of the species; its sort is unchecked against measurements", "r²SCAN": -0.19, "RPBE": -0.21, "PBEsol": -0.21}, {"member": "BuPO3H2", "note": "3d5/2 of surface Mo bonded to 10 Mo, and to O of the species; its sort is unchecked against measurements", "r²SCAN": -0.13, "RPBE": -0.14, "PBEsol": -0.12}], "agreement": {"margin": 0.1, "all methods": {"on_each_member's_sign": {"agree": 2, "disagree": 0, "too_close_to_tell": 2}, "on_each_pair's_order": {"agree": 3, "disagree": 0, "too_close_to_tell": 3}}, "RPBE against r²SCAN": {"on_each_member's_sign": {"agree": 2, "disagree": 0, "too_close_to_tell": 2}, "on_each_pair's_order": {"agree": 3, "disagree": 0, "too_close_to_tell": 3}, "mean_difference": -0.0275, "mean_absolute_difference_as_percent_of_the_mean_size": null, "mean_absolute_difference_in_changes_between_members_as_percent_of_their_mean_size": 15.5}, "PBEsol against r²SCAN": {"on_each_member's_sign": {"agree": 2, "disagree": 0, "too_close_to_tell": 2}, "on_each_pair's_order": {"agree": 3, "disagree": 0, "too_close_to_tell": 3}, "mean_difference": -0.015, "mean_absolute_difference_as_percent_of_the_mean_size": null, "mean_absolute_difference_in_changes_between_members_as_percent_of_their_mean_size": 16.9}}}, {"quantity": "O 1s binding energy from the Fermi level, in eV", "methods_and_checks": ["Plane-wave PAW DFT in VASP 6.6.1, as the difference of total energies with and without a core hole, corrected on a surface for the hole's periodic images. Each functional takes the same structure, which r²SCAN+rVV10 in our DFT code relaxed, mostly from a learned potential's proposal. Each element's binding energies are tied to one measured line, so the functionals' agreement on their size shows little, and it's their changes between members that test them. The runs have a frozen core, and on our test molecules r²SCAN's 2p shifts of Al, Si, P and S were on average 6 to 7% larger than all-electron PySCF's, by up to 0.6 eV, and some metals' were off by as large a share or more. A small shift whose initial- and final-state parts nearly cancel can be off by a larger one. A member with unlike atoms of an element gives the sort that its note names. Unless the quantity names an element, that atom can be of another element from one member to the next, as the one that binds comes first. Outside metals each face has its own zero, its vacuum level, so a change of binding energy between faces includes that of their potentials, and spectra wouldn't show it as it stands. Members can differ in their site and coverage, and their own records have the known errors."], "members": [{"member": "BuOH", "note": "1s of O in BuOH, bonded to H and C, and to Mo of the surface; its sort is unchecked against measurements", "r²SCAN": 533.51, "RPBE": 533.44, "PBEsol": 533.47}, {"member": "BuPO3H2", "note": "1s of O in BuPO3H2, bonded to P, and to 2 Mo of the surface; its sort is unchecked against measurements", "r²SCAN": 532.39, "RPBE": 532.31, "PBEsol": 532.45}], "agreement": {"margin": 0.1, "all methods": {"on_each_member's_sign": {"agree": 2, "disagree": 0}, "on_each_pair's_order": {"agree": 1, "disagree": 0}}, "RPBE against r²SCAN": {"on_each_member's_sign": {"agree": 2, "disagree": 0}, "on_each_pair's_order": {"agree": 1, "disagree": 0}, "mean_difference": -0.075, "mean_absolute_difference_as_percent_of_the_mean_size": 0.0, "mean_absolute_difference_in_changes_between_members_as_percent_of_their_mean_size": 0.9}, "PBEsol against r²SCAN": {"on_each_member's_sign": {"agree": 2, "disagree": 0}, "on_each_pair's_order": {"agree": 1, "disagree": 0}, "mean_difference": 0.01, "mean_absolute_difference_as_percent_of_the_mean_size": 0.0, "mean_absolute_difference_in_changes_between_members_as_percent_of_their_mean_size": 8.9}}}]}